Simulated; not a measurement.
{"formula": "CaLaSn", "space_group": "P4/nmm", "property": "relaxed structure and formation energy", "method": {"name": "r²SCAN", "program": "dft", "known_error": "On alloys and other crystals with few anions or none in our tests, it missed measured formation enthalpies by 0.05 eV per atom and volumes by 1.5% on average. Its competing phases and elements may have used any of our builds. Put on one zero, their energies agreed within 0.13 meV per atom in nine of ten, but about one magnetic run in fifty ended in another state."}, "notes": ["A learned potential took the relaxation's first steps, and DFT finished it. No distortion of lower symmetry was looked for, except any that an order of spins or orbitals brings, so the crystal may be unstable against one.", "The values with spin–orbit coupling rest on a further run, with no atom moved and the spins started along c. All the others leave it out.", "The hull is built from a list of measured and predicted phases of these elements, in the same method. Most of those were relaxed by a learned potential and then loosely by DFT, which in a few left the potential's cell as it was.", "The states at the Fermi level are averaged over about 0.1 eV.", "The formation energy is relative to fcc Ca, double hcp La and grey Sn.", "r²SCAN puts grey tin, the reference for Sn, about 0.1 eV per atom too far below white tin, the metal (against the real difference in Mehl et al., arXiv:2010.07168). So a metal's formation energy can be about 0.1 eV too high for each Sn atom, as our fit to measured intermetallics also finds, with a wide scatter. That changes its energy above the hull only where elemental Sn is a competing phase.", "r²SCAN can give a metal moments that are too large, or that the real one lacks, and can choose the wrong order."], "values": {"formation_energy_eV_per_atom": -0.745, "energy_above_hull_meV_per_atom": 20, "cohesive_energy_eV_per_atom": 3.84, "band_gap_eV": 0.0, "states_at_fermi_level_per_eV_per_atom": 0.4, "unenhanced_sommerfeld_coefficient_mJ_per_K2_per_mol_of_atoms": 0.94, "density_g_per_cm3": 4.95, "volume_Å3_per_atom": 33.29, "magnetic_order": "ferromagnetic", "kind_of_order_is_decided_in_this_method": true, "net_moment_μB_per_formula_unit": 1.02, "formation_energy_with_spin_orbit_eV_per_atom": -0.749, "band_gap_with_spin_orbit_eV": 0.0, "states_at_fermi_level_with_spin_orbit_per_eV_per_atom": 0.39, "dimensions_of_bonding": 3, "is_polar": false, "nearest_neighbours_Å": {"Ca–Sn": 3.3, "La–Sn": 3.33}, "neighbours": {"Ca": "4 Sn at 3.30 Å, 4 Ca at 3.37 Å and 4 La at 3.97 Å", "La": "5 Sn (1 at 3.33 and 4 at 3.49 Å), 4 Ca at 3.97 Å and 4 La at 4.16 Å", "Sn": "4 Ca at 3.30 Å and 5 La (1 at 3.33 and 4 at 3.49 Å)"}, "lowest_mixture_of_other_formulas": [{"formula": "Ca2La3Sn3", "space_group": "P6_3/mcm", "share_of_atoms": 0.667, "formation_energy_eV_per_atom": -0.845, "structure_is_from": "Alexandria"}, {"formula": "Ca2Sn", "space_group": "Pnma", "share_of_atoms": 0.25, "formation_energy_eV_per_atom": -0.766, "structure_is_from": "the Materials Project"}, {"formula": "La", "share_of_atoms": 0.083}], "energy_above_that_mixture_meV_per_atom": 10}, "structure": {"origin_choice": 2, "cell": {"a": 4.768, "c": 8.785}, "sites": [["Ca", "2a", 0.75, 0.25, 0], ["La", "2c", 0.25, 0.25, 0.361], ["Sn", "2c", 0.25, 0.25, 0.7401]], "relaxed_in": "r²SCAN", "before_relaxation": {"source": "a calculated one from the Alexandria database", "space_group": "P4/nmm", "origin_choice": 2, "cell": {"a": 4.768, "c": 8.756}, "sites": [["Ca", "2a", 0.75, 0.25, 0], ["La", "2c", 0.25, 0.25, 0.3608], ["Sn", "2c", 0.25, 0.25, 0.7389]]}}, "notes_on_the_results": {"notes": ["The crystal lies 20 meV per atom above another structure of this formula, one built by analogy with a form of PrMgSn, in space group I4/mmm. That structure has a formation energy of −0.766 eV per atom and 33.5 Å³ per atom, and is listed with 6 atoms in its primitive cell. On its own mesh of k-points, that structure's gap is zero in r²SCAN."]}, "run_times": {"relaxation_and_ground_state": ["The learned potential PET-MAD, first guess at the structure, which DFT may not use (6 atoms): 10 s on 4 vCPUs (Intel Xeon).", "r²SCAN single point, 9 runs: from 10 s (6 atoms, 192 k-points, light settings) to 46 s (6 atoms, 192 k-points, spin-polarised, light settings) on 4 vCPUs (Intel Xeon), summing to 3.9 min.", "r²SCAN single point, 3 runs (spin-polarised): from 8 s (12 atoms, 256 k-points) to 15 s (12 atoms, 96 k-points, light settings) on 16 vCPUs, summing to 34 s.", "r²SCAN relaxation, 2 runs (spin-polarised): 12 s (12 atoms, 128 k-points, 6 steps) and 14 s (6 atoms, 192 k-points, 5 steps) on 16 vCPUs.", "r²SCAN single point with band energies (6 atoms, 432 k-points, bands at 121 k-points, spin-polarised): 9 s on 16 vCPUs (AMD EPYC).", "r²SCAN single point with density of states (6 atoms, 108 k-points, 864-point k-mesh for the density of states, spin-polarised): 32 s on 4 vCPUs (Intel Xeon).", "r²SCAN+SOC single point with density of states (6 atoms, 108 k-points, 864-point k-mesh for the density of states): 49 s on 16 vCPUs (Intel Xeon).", "Together these used 50 vCPU-minutes."]}}